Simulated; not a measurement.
{"formula": "Ta2Co3P", "space_group": "P6_3/mmc", "property": "relaxed structure and formation energy", "method": {"name": "r²SCAN", "program": "dft", "known_error": "On magnetic metals in our tests, it missed measured formation enthalpies by 0.08 eV per atom and volumes by 2% on average. Its competing phases and elements may have used any of our builds. Put on one zero, their energies agreed within 0.13 meV per atom in nine of ten, but about one magnetic run in fifty ended in another state."}, "notes": ["A learned potential took the relaxation's first steps, and DFT finished it. No distortion of lower symmetry was looked for, except any that an order of spins or orbitals brings, so the crystal may be unstable against one.", "The values with spin–orbit coupling rest on a further run, with no atom moved and the spins started along c. All the others leave it out.", "The hull is built from a list of measured and predicted phases of these elements, in the same method. Most of those were relaxed by a learned potential and then loosely by DFT, which in a few left the potential's cell as it was.", "In our tests the cohesive energies of 22 transition metals missed by 0.4 eV per atom on average, and a compound carries its elements' errors in proportion.", "The states at the Fermi level are averaged over about 0.1 eV.", "The formation energy is relative to bcc Ta, ferromagnetic fcc Co (lower in r²SCAN than its usual form) and black P (measured enthalpies usually start from red P or else from white P, which lies higher).", "Our list of phases has no other structure of this formula, so none was compared.", "r²SCAN puts the magnetic metals Cr, Fe and Co too low in energy beside many of their compounds, so one that has been made can seem unstable, most of all where that element is among its competing phases. In our tests, the formation energies of CoSb, Co₂P, Zr₂Co, HfCo₂, FeGe, FeSi and Cr₃Si lay about 0.1 to 0.2 eV per atom above measured ones, but those of Pt's alloys with Cr or Fe (CrPt₃, FePt, FePt₃ and Fe₃Pt) lay about as far below."], "caution": "Some of these results are doubtful; see the notes after them.", "values": {"formation_energy_eV_per_atom": -0.412, "energy_above_hull_meV_per_atom": 56, "cohesive_energy_eV_per_atom": 5.99, "band_gap_eV": 0.0, "states_at_fermi_level_per_eV_per_atom": 0.71, "unenhanced_sommerfeld_coefficient_mJ_per_K2_per_mol_of_atoms": 1.67, "density_g_per_cm3": 12.88, "volume_Å3_per_atom": 12.24, "magnetic_order": "ferromagnetic", "kind_of_order_is_decided_in_this_method": false, "net_moment_μB_per_formula_unit": 0.78, "formation_energy_with_spin_orbit_eV_per_atom": -0.415, "band_gap_with_spin_orbit_eV": 0.0, "states_at_fermi_level_with_spin_orbit_per_eV_per_atom": 0.7, "dimensions_of_bonding": 3, "is_polar": false, "nearest_neighbours_Å": {"Co–P": 2.31, "Ta–Co": 2.68}, "neighbours": {"Ta": "9 Co (3 at 2.68 and 6 at 2.77 Å), 3 P at 2.80 Å and 4 Ta (1 at 2.80 and 3 at 2.91 Å)", "Co": "2 P at 2.31 Å, 4 Co (2 at 2.38 and 2 at 2.40 Å) and 6 Ta (2 at 2.68 and 4 at 2.77 Å)", "P": "6 Co at 2.31 Å and 6 Ta at 2.80 Å [PCo₆Ta₆ icosahedron]"}, "lowest_mixture_of_other_formulas": [{"formula": "TaCoP", "space_group": "Pnma", "share_of_atoms": 0.5, "formation_energy_eV_per_atom": -0.799, "structure_is_from": "the Materials Project"}, {"formula": "TaCo", "space_group": "Pm-3m", "share_of_atoms": 0.333, "formation_energy_eV_per_atom": -0.207, "structure_is_from": "the Materials Project"}, {"formula": "Co", "share_of_atoms": 0.167}], "energy_above_that_mixture_meV_per_atom": 56}, "structure": {"cell": {"a": 4.786, "c": 7.404}, "sites": [["Ta", "4f", "1/3", "2/3", 0.0607], ["Co", "6h", 0.8327, 0.6654, 0.25], ["P", "2a", 0, 0, 0]], "relaxed_in": "r²SCAN", "before_relaxation": {"source": "a calculated one from the Alexandria database", "space_group": "P6_3/mmc", "cell": {"a": 4.822, "c": 7.47}, "sites": [["Ta", "4f", "1/3", "2/3", 0.0594], ["Co", "6h", 0.8323, 0.6646, 0.25], ["P", "2a", 0, 0, 0]]}}, "notes_on_the_results": {"notes": ["Through its 3 P, Ta shares edges with 3 Ta, and corners with 9 Ta (Ta–P–Ta 117 to 180°). That count leaves out Co.", "The magnetic order is undecided, since the lowest states are too close to rank with confidence. DFT often gives a metal weak moments that the real one lacks, so this one's may not be real."]}, "run_times": {"relaxation_and_ground_state": ["The learned potential PET-OMat, first guess at the structure, which DFT may not use (12 atoms): 9 s on 4 vCPUs (Intel Xeon).", "r²SCAN single point, 6 runs (12 atoms): from 7 s (320 k-points, light settings) to 21 s (320 k-points, spin-polarised, light settings) on 4 vCPUs, summing to 86 s.", "r²SCAN single point, 10 runs (spin-polarised): from 12 s (12 atoms, 320 k-points, light settings) to 32 s (24 atoms, 160 k-points, light settings) on 16 vCPUs (AMD EPYC), summing to 3.1 min.", "r²SCAN relaxation, 2 runs (12 atoms, 320 k-points): 9 s (5 steps) and 12 s (spin-polarised, 6 steps) on 16 vCPUs (AMD EPYC).", "r²SCAN single point with band energies (12 atoms, 847 k-points, bands at 138 k-points, spin-polarised): 21 s on 16 vCPUs (AMD EPYC).", "r²SCAN single point with density of states (12 atoms, 144 k-points, 1,152-point k-mesh for the density of states, spin-polarised): 18 s on 16 vCPUs (AMD EPYC).", "r²SCAN+SOC single point with density of states (12 atoms, 144 k-points, 1,152-point k-mesh for the density of states): 23 s on 16 vCPUs (AMD EPYC).", "Together these used 78 vCPU-minutes."]}}